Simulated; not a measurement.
{"formula": "C24H26N6O4", "space_group": "P-1", "property": "orbital make-up of the electronic states", "method": {"name": "r²SCAN+rVV10, with Löwdin's projections of the states", "program": "our DFT code", "known_error": "In our tests on 61 crystals, our DFT code and VASP agreed within 0.05 eV on a centre and 1 point on a share nine times in ten, but another choice of orbitals often changes a share by 10 to 60% of itself, and typically moves a centre by 0.1 eV, or by 0.3 for an early metal's d and 0.7 for a metal's p."}, "notes": ["Our DFT code projects the states on free atoms' orbitals, made orthogonal by Löwdin's method, and our own script averages over energy, so counts and shares are approximate.", "A shell's centre is the mean energy of the middle 80% of its filled states, over all its element's atoms, and its marks are the means around their 10% and 90% points. Its count includes its share of the bonds, so a formally empty shell has one too.", "Energies are from the valence-band top, and states are counted down to −12 eV. A shell may have gaps between its marks, so its centre is a mean and needn't be a level. Weight in a distant band can pull a mark far out, and the centre too.", "The shares of the highest filled and the lowest empty state are means over any states that are degenerate with them. Those within 0.3 eV can differ, since a flatter band nearby can outweigh that state.", "The rest of the states lies in shells that aren't named, such as most elements' outer s, or in no orbital, as between the atoms.", "The remaining notes are on the crystal's structure and ground state.", "In a crystal of molecules, the gap in r²SCAN+rVV10 was typically 35 to 45% narrower than by G₀W₀ in our tests."], "caution": "Some of these results are doubtful; see the notes after them.", "values": {"filled_shells": {"C 2p": {"electrons_per_atom": 2.7, "centre_eV": -5.27, "lower_mark_eV": -9.7, "upper_mark_eV": -1.7}, "H 1s": {"electrons_per_atom": 0.7, "centre_eV": -5.86, "lower_mark_eV": -9.9, "upper_mark_eV": -2.5}, "O 2p": {"electrons_per_atom": 4.6, "centre_eV": -3.67, "lower_mark_eV": -7.8, "upper_mark_eV": -0.8}, "N 2p": {"electrons_per_atom": 3.4, "centre_eV": -4.62, "lower_mark_eV": -10.1, "upper_mark_eV": -1.5}}, "shares_within_0.3_eV_of_the_valence_band_top_percent": {"C 2p": 81, "N 2p": 17, "O 2p": 1, "the rest": 1}, "shares_within_0.3_eV_of_the_conduction_band_bottom_percent": {"C 2p": 63, "N 2p": 28, "H 1s": 4, "the rest": 5}, "shares_of_the_highest_filled_state_percent": {"C 2p": 80, "N 2p": 18, "O 2p": 1, "H 1s": 1, "the rest": 1}, "shares_of_the_lowest_empty_state_percent": {"C 2p": 61, "N 2p": 28, "H 1s": 5, "the rest": 6}}, "structure": {"cell": {"a": 5.432, "b": 6.7, "c": 14.856, "alpha": 79.11, "beta": 83.94, "gamma": 76.66}, "sites": [["C", "2i", 0.0325, 0.1186, 0.2851], ["C", "2i", 0.0478, 0.9073, 0.3182], ["C", "2i", 0.1087, 0.704, 0.0396], ["C", "2i", 0.1143, 0.9331, 0.0249], ["C", "2i", 0.1167, 0.4573, 0.4759], ["C", "2i", 0.109, 0.1917, 0.7171], ["C", "2i", 0.1456, 0.7782, 0.7773], ["C", "2i", 0.2246, 0.8005, 0.3922], ["C", "2i", 0.284, 0.0762, 0.7792], ["C", "2i", 0.3145, 0.5622, 0.0959], ["C", "2i", 0.4398, 0.2446, 0.4259], ["C", "2i", 0.46, 0.4398, 0.3823], ["H", "2i", 0.0733, 0.3216, 0.9257], ["H", "2i", 0.0957, 0.3575, 0.6958], ["H", "2i", 0.1208, 0.9808, 0.091], ["H", "2i", 0.1165, 0.6498, 0.9743], ["H", "2i", 0.1568, 0.2016, 0.3081], ["H", "2i", 0.1556, 0.8665, 0.4542], ["H", "2i", 0.1675, 0.6132, 0.8042], ["H", "2i", 0.2897, 0.9585, 0.9855], ["H", "2i", 0.4131, 0.8316, 0.3724], ["H", "2i", 0.4117, 0.1485, 0.8072], ["H", "2i", 0.4061, 0.5047, 0.6693], ["H", "2i", 0.4819, 0.2728, 0.1281], ["H", "2i", 0.4316, 0.9022, 0.5804], ["O", "2i", 0.345, 0.3654, 0.0863], ["O", "2i", 0.4377, 0.6191, 0.1468], ["N", "2i", 0.2263, 0.2561, 0.484], ["N", "2i", 0.2556, 0.5757, 0.4146], ["N", "2i", 0.3053, 0.8717, 0.8073]], "relaxed_in": "r²SCAN+rVV10", "starting_structure": "a measured one from the Crystallography Open Database"}, "ground_state": {"method": "r²SCAN+rVV10", "program": "our DFT code", "energy_above_hull_meV_per_atom": 181, "magnetic_order": "none"}, "notes_on_the_results": {"notes": ["What a shell has below the lowest energy that is counted, as in the 2s bands of N, O and F, is left out, so its count can be short. That limit may run through a band here, so the marks and centres of N 2p may depend on it.", "The remaining notes are on the crystal's structure and ground state.", "Its volume ends 6% smaller than in the measured structure from which it began. The calculation leaves out thermal and zero-point expansion."]}, "run_times": {"this_property": ["Our DFT code, r²SCAN+rVV10 single point with density of states (60 atoms, 60 k-points, 396-point k-mesh for the density of states): 1.9 min on 16 vCPUs (AMD EPYC)."]}}